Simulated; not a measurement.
{"title": "Co-reactant's ligand exchange, on hydroxylated monoclinic HfO₂(-111), with 2.3 terminal OH and 2.3 bridging OH per nm²: first AlEt₃ monomer binds at O–H and loses Et as C₂H₆; and in this step H₂O replaces the grafted group's Et with OH, releasing C₂H₆", "sort": "co-reactant's ligand exchange", "process": "Steps of this sort occur in a co-reactant's half-cycle of atomic layer deposition. These molecules and this surface are one of many combinations that were calculated for comparison, and need not be a working process.", "equation": "O–AlEt₂* + H₂O → O–AlEt(OH)* + C₂H₆", "notation": "A star marks what is bound to the surface. The atoms before a grafted atom count the surface's hydrogens that its ligands have taken, and it may be bonded to more. Et is ethyl.", "surface": "hydroxylated monoclinic HfO₂(-111), with 2.3 terminal OH and 2.3 bridging OH per nm², carrying the product of O–H* + AlEt₃ → O–AlEt₂* + C₂H₆. Its Al atom is bonded to one O and one OH of the face's own", "molecules": ["AlEt₃, triethylaluminium", "H₂O, water", "C₂H₆, ethane"], "series": [{"series": "on several surfaces: first AlEt₃ monomer binds at X–H and loses Et as C₂H₆; and in this step H₂O replaces the grafted group's Et with OH, releasing C₂H₆", "what_changes": "the surface", "here": "hydroxylated monoclinic HfO₂(-111), with 2.3 terminal OH and 2.3 bridging OH per nm²"}, {"series": "on hydroxylated monoclinic HfO₂(-111), with 2.3 terminal OH and 2.3 bridging OH per nm²: first MEt₃ binds at O–H and loses Et as C₂H₆; and in this step H₂O replaces the grafted group's Et with OH, releasing C₂H₆", "what_changes": "the central atom M", "here": "Al"}, {"series": "on hydroxylated monoclinic HfO₂(-111), with 2.3 terminal OH and 2.3 bridging OH per nm²: first AlL₃ binds at O–H and loses L as HL; and in this step H₂O replaces the grafted group's L with OH, releasing HL", "what_changes": "the ligand L", "here": "Et"}], "method": {"slab": "The slab was cut from the bulk crystal, with 3 trilayers, of which the lowest is held. Water was split on it, at places that were sought with the learned potential PET-MAD and ranked in r²SCAN+rVV10. Its back has the same ending, which is held too. The cell has r²SCAN+rVV10's own lattice constants. A terminal OH can lean over to bridge two Hf at almost no change of energy, so an adsorbate can move it. On the like face of ZrO₂ every OH is bridging. For this record DFT relaxed all but the 45 held atoms of the slab's 140 (AlHf₃₆C₄H₂₁O₇₈), in a periodic cell of 11.87 by 12.09 Å at 114° (1.31 nm²) that is 27.5 Å high. Any DFT that went into making the slab beforehand, as for its lattice constants, was done in our DFT code, another plane-wave PAW code.", "dft": "Plane-wave PAW DFT in VASP 6.6.1, with a cutoff of 500 eV, the Γ point alone, Gaussian smearing of 0.01 eV and a dipole correction. Each gas is one molecule in a box, at the same cutoff. The PAW datasets are VASP's Al, C_GW_new, H_GW, Hf_sv_GW and O_GW_new, whose projectors are applied in real space on slabs. Structures were converged on r²SCAN+rVV10's own forces, to 0.03 eV/Å unless a doubt says otherwise, by our optimiser, in which a learned potential only chooses the next point. Each energy is then a single point from a fresh start, with its total moment held at a whole number. Where a closed shell on a slab had orbitals that polarise easily, or a narrow gap, a start with opposed moments was tried too, and a triplet if that won, if the gap was narrow or, in r²SCAN+rVV10, if one atom had filled and empty levels close together. A molecule with a small gap was tried at other total moments. Other methods began from r²SCAN+rVV10's moments, and on a slab kept an open shell's total. The lowest state is given, and that search can miss a lower one. The values in HSE06-D3(BJ), rev-vdW-DF2 and RPBE are such single points on r²SCAN+rVV10's structures, and not those methods' own minima or saddles. RPBE has no dispersion term, so can put a state that dispersion binds, as it does a large adsorbed molecule, far too high. Short launches in RPBE start each run, seed its spins, and print the charges of r²SCAN+rVV10's orbitals, which they then hold still. Their energies and forces, of which VASP can warn, aren't used.", "search": "Paths were searched with the potential PET-MAD (PET-MAD-S 1.6, learned from r²SCAN without spin), with D3(BJ) added. From 4 choices of reacting atoms it relaxed 282 poses with the bonds half made, tried to climb from 33 of them to saddles, and drove the bonds from 20 other starts, and found 46 paths, repeats included. The choices were of these sorts: at the grafted Al, with the molecule's hydrogen going straight to the Et; at the grafted Al, with the molecule's proton passed on by an OH bonded to one Al and one Hf. A second learned potential made 179 further searches for saddles and relaxed 200 poses of the adsorbed gas. The path that is given began as the second potential's proposal. 7 of the lowest paths were then tried in DFT. The record gives one that runs downhill from the gas if there is one, and otherwise the lowest, preferring those without side reactions. Each saddle has a negative curvature in DFT, and was followed down on both sides. A lower path, or another reaction altogether, may exist. Any barrier between the gas and the path's start wasn't searched for in DFT.", "zero_point_terms": "They are harmonic, from the vibrations of 17 atoms at and around the reacting bonds, with all the others held. Each is for r²SCAN+rVV10's own states, and needn't suit a method whose value is between others. DFT's are from central differences of 0.03 Å, which soften the turning of an X–H, so that a free H₂'s or HF's reads up to about 200i cm⁻¹. "}, "known_errors": ["This sort of step missed our check against measurements. Against 4 measured apparent activation energies, of silanes with silica's OH and of water with Al–CH₃, with zero-point terms added, r²SCAN+rVV10 was off by 0.27 eV on average (31% of their mean size), and too low in 2. On the same structures the error was 0.26 eV (30%) in HSE06-D3(BJ), 0.28 eV (33%) in rev-vdW-DF2, 0.48 eV (56%) in RPBE. Of 5 differences over 0.3 eV between those cases, r²SCAN+rVV10 had the right sign in 3, and was off by 0.45 eV (55%) on average. One reference was measured in supercritical CO₂, and one is our slope through two measured rates. No barrier of a metal precursor, or on a nitride, was checked. As a rough test of energies, one molecule's ligand exchanges in r²SCAN+rVV10 released this share of a whole cycle's measured heat, which includes the film's condensation: 72% for Al₂O₃. These checks, and any counts of repeated searches, are from calculations in our DFT code, another code. On our DFT code's structures for 81 cases, VASP's barriers and energies differed from that code's by a mean 0.016 eV in r²SCAN+rVV10 (1.4% of their mean size), by 0.009 eV or less in HSE06-D3(BJ) and RPBE (under 1%), and by 0.031 eV in rev-vdW-DF2 (3%). In the 38 quickest of 64 cases that were repeated whole, r²SCAN+rVV10's values differed by a median 0.013 eV (1%). But three of those searches ended with another path or site, and had values up to fourfold, or 1.5 eV, apart.", "In 97 random steps of this kind, searched with one potential, a second search with twice the tries found a path more than 0.1 eV lower, or one with no barrier, in 16, where barriers averaged 0.9 eV. Three slower ones hadn't ended, and neither search can find a mechanism that wasn't among its routes.", "In our DFT code, a finer k-mesh moved barriers and reaction energies by under 0.01 eV on average (under 1%), and by 0.17 eV at most.", "Energies are electronic ones, extrapolated to no smearing, with no zero-point, thermal or entropy terms and no spin–orbit coupling. They hold for this slab and coverage, and the slab's size wasn't varied for this case."], "doubts": ["Some of these results are doubtful; see the notes after them."], "reacting_bonds": {"site_and_mechanism": "at the grafted Al, with the molecule's hydrogen going straight to the Et", "bonds_to_form": ["H142–C128", "Al126–O141"], "bonds_to_break": ["O141–H142", "Al126–C128"]}, "outcome": "One saddle was found on the path.", "values": [{"quantity": "barrier", "definition": "The energy of the saddle less that of the adsorbed complex. The path itself starts 0.84 eV above the latter, and no barrier between those two was calculated.", "eV": {"r²SCAN+rVV10": 1.04, "HSE06-D3(BJ)": 1.1, "rev-vdW-DF2": 1.0, "RPBE": 0.72}, "agreement": "The slab's 3 methods with dispersion span 0.10 eV, or 10% of r²SCAN+rVV10's value.", "zero_point_term_to_add_eV": {"r²SCAN+rVV10": -0.09}}, {"quantity": "saddle's energy from the gas", "definition": "The energy of the saddle less that of the reactants apart. It's negative where the saddle lies below the gas's level.", "eV": {"r²SCAN+rVV10": -0.4, "HSE06-D3(BJ)": -0.24, "rev-vdW-DF2": -0.29, "RPBE": -0.04}, "agreement": "The slab's 3 methods with dispersion agree on the sign, and span 0.16 eV, or 40% of r²SCAN+rVV10's value. RPBE, without dispersion, has the same sign as r²SCAN+rVV10.", "zero_point_term_to_add_eV": {"r²SCAN+rVV10": 0.02}}, {"quantity": "reverse barrier", "definition": "The energy of the saddle less that of the path's end.", "eV": {"r²SCAN+rVV10": 2.23, "HSE06-D3(BJ)": 2.25, "rev-vdW-DF2": 2.15, "RPBE": 2.16}, "agreement": "The slab's 3 methods with dispersion span 0.10 eV, or 4% of r²SCAN+rVV10's value.", "zero_point_term_to_add_eV": {"r²SCAN+rVV10": -0.11}}, {"quantity": "adsorption energy", "definition": "The energy of the adsorbed complex less that of the reactants apart. It's negative where the gas binds, before it reacts. Only places near the reacting sites were searched.", "eV": {"r²SCAN+rVV10": -1.44, "HSE06-D3(BJ)": -1.34, "rev-vdW-DF2": -1.29, "RPBE": -0.76}, "agreement": "The slab's 3 methods with dispersion agree on the sign, and span 0.15 eV, or 10% of r²SCAN+rVV10's value. RPBE, without dispersion, has the same sign as r²SCAN+rVV10.", "zero_point_term_to_add_eV": {"r²SCAN+rVV10": 0.11}}, {"quantity": "reaction energy", "definition": "The energy of the products apart less that of the reactants apart. It's negative where the step releases energy. The surface after was relaxed from this path's end, and may not be in its lowest form.", "eV": {"r²SCAN+rVV10": -2.24, "HSE06-D3(BJ)": -2.07, "rev-vdW-DF2": -2.14, "RPBE": -2.49}, "agreement": "The slab's 3 methods with dispersion agree on the sign, and span 0.17 eV, or 8% of r²SCAN+rVV10's value. RPBE, without dispersion, has the same sign as r²SCAN+rVV10.", "zero_point_term_to_add_eV": {"r²SCAN+rVV10": 0.1}}, {"quantity": "reaction energy to the lowest product found", "definition": "The same equation's energy, to the lowest product of a separate search over sites and conformers, which a learned potential proposed and DFT relaxed. No path to that product was calculated. This case's series take this value. Its route or site, before it relaxed: at the grafted Al, with the molecule's hydrogen going straight to the Et. In it Al126 is bonded to O116, O141, O121 and C135; O141 is bonded to H143, Al126 and Hf107.", "eV": {"r²SCAN+rVV10": -2.29, "HSE06-D3(BJ)": -2.14, "rev-vdW-DF2": -2.19, "RPBE": -2.46}, "agreement": "The slab's 3 methods with dispersion agree on the sign, and span 0.15 eV, or 7% of r²SCAN+rVV10's value. RPBE, without dispersion, has the same sign as r²SCAN+rVV10."}, {"quantity": "reaction energy before anything leaves", "definition": "The energy of the path's end less that of the reactants apart.", "eV": {"r²SCAN+rVV10": -2.63, "HSE06-D3(BJ)": -2.49, "rev-vdW-DF2": -2.45, "RPBE": -2.2}, "agreement": "The slab's 3 methods with dispersion agree on the sign, and span 0.18 eV, or 7% of r²SCAN+rVV10's value. RPBE, without dispersion, has the same sign as r²SCAN+rVV10.", "zero_point_term_to_add_eV": {"r²SCAN+rVV10": 0.13}}, {"quantity": "desorption energy of what leaves", "definition": "The energy of the products apart less that of the path's end. It includes the surface's relaxation afterwards, and no barrier to it was searched for.", "eV": {"r²SCAN+rVV10": 0.4, "HSE06-D3(BJ)": 0.42, "rev-vdW-DF2": 0.31, "RPBE": -0.29}, "agreement": "The slab's 3 methods with dispersion agree on the sign, and span 0.11 eV, or 27% of r²SCAN+rVV10's value. RPBE, without dispersion, has the opposite sign to r²SCAN+rVV10.", "zero_point_term_to_add_eV": {"r²SCAN+rVV10": -0.03}}], "rate_constants": {"about": "log₁₀ of rates in s⁻¹ over one saddle at one site, by harmonic transition-state theory. Each takes its method's energies, and r²SCAN+rVV10's quantum vibrations of the atoms that the zero-point terms cover, with those under 50 cm⁻¹ raised to that. The spread is that of the methods with dispersion. It isn't the whole error, since tunnelling, other paths, anharmonic motion and the other atoms' entropy are left out. None is given where a barrier is too low for the theory, or from a molecule that the method binds by under 3kT. They haven't been checked against measurements, and aren't rates of growth or etching.", "tables": [{"of": "From the gas over the saddle. It's for a free site and an ideal gas at 1 Torr, and holds while adsorbed molecules mostly desorb again. None is given where they would mostly fill the site.", "rates": [{"celsius": 300, "log10_per_second": {"r²SCAN+rVV10": null, "HSE06-D3(BJ)": null, "rev-vdW-DF2": 4.5, "RPBE": 2.3}}, {"celsius": 400, "log10_per_second": {"r²SCAN+rVV10": 5.0, "HSE06-D3(BJ)": 3.7, "rev-vdW-DF2": 4.2, "RPBE": 2.2}, "spread_in_decades": 1.3}]}, {"of": "From the adsorbed complex over the saddle. The molecule can desorb instead, so this doesn't rank gases by how readily they react.", "rates": [{"celsius": 100, "log10_per_second": {"r²SCAN+rVV10": -0.3, "HSE06-D3(BJ)": -1.1, "rev-vdW-DF2": 0.3, "RPBE": 4.0}, "spread_in_decades": 1.4}, {"celsius": 200, "log10_per_second": {"r²SCAN+rVV10": 2.5, "HSE06-D3(BJ)": 1.8, "rev-vdW-DF2": 3.0, "RPBE": 5.9}, "spread_in_decades": 1.2}, {"celsius": 300, "log10_per_second": {"r²SCAN+rVV10": 4.3, "HSE06-D3(BJ)": 3.7, "rev-vdW-DF2": 4.7, "RPBE": 7.1}, "spread_in_decades": 1.0}, {"celsius": 400, "log10_per_second": {"r²SCAN+rVV10": 5.5, "HSE06-D3(BJ)": 5.1, "rev-vdW-DF2": 5.9, "RPBE": 7.9}, "spread_in_decades": 0.8}]}, {"of": "Backwards from the path's end over the saddle. The molecule can desorb instead, so this doesn't rank gases by how readily they react.", "rates": [{"celsius": 100, "log10_per_second": {"r²SCAN+rVV10": -17.3, "HSE06-D3(BJ)": -17.5, "rev-vdW-DF2": -16.2, "RPBE": null}, "spread_in_decades": 1.3}, {"celsius": 200, "log10_per_second": {"r²SCAN+rVV10": -11.3, "HSE06-D3(BJ)": -11.4, "rev-vdW-DF2": -10.4, "RPBE": null}, "spread_in_decades": 1.0}, {"celsius": 300, "log10_per_second": {"r²SCAN+rVV10": -7.3, "HSE06-D3(BJ)": -7.5, "rev-vdW-DF2": -6.6, "RPBE": null}, "spread_in_decades": 0.9}, {"celsius": 400, "log10_per_second": {"r²SCAN+rVV10": -4.6, "HSE06-D3(BJ)": -4.7, "rev-vdW-DF2": -4.0, "RPBE": null}, "spread_in_decades": 0.7}]}]}, "notes": ["HSE06-D3(BJ)'s exact exchange is on VASP's coarser grid (PRECFOCK = Fast). "], "states": {"about": "All of these are r²SCAN+rVV10's, unless a key names another method. An atom's number is its place in the cell, and a bonded neighbour is any atom within about 1.3 times the sum of the covalent radii, which at a saddle can be a mere contact. Energies count from the surface before the step, with any arriving gas far away. An imaginary wavenumber is from DFT's curvature along a direction that the optimiser's model gave, so its size is roughly a lower limit. Stiff vibrations are the harmonic ones above 1300 cm⁻¹, of the atoms around the reacting bonds alone. A slab's gap and edges are those of the whole thin slab at its k-points, surface states and underside included, so they aren't the material's own. Where a molecule has no bound empty level, its LUMO is a state of its box. The dipole is the whole cell's, and is positive where its positive end is on top. Bader's charges are from VASP's smooth valence density, in basins that critic2 found, and in tests lay up to 0.23 e from those of our DFT code (about 6% of Si's, and 10% of H's). ", "in_order": [{"state": "the surface before the step", "is": "a minimum", "lengths_Å": {"Al126–C128": 2.01}, "bonded_neighbours_Å": {"Al126": "O116 1.78, O121 1.84, C135 1.97, C128 2.01", "C128": "H133 1.10, H132 1.11, C127 1.53, Al126 2.01"}, "bader_charges_e": {"Al126": 2.37, "C128": -0.59}, "gap_eV": {"r²SCAN+rVV10": 3.77, "HSE06-D3(BJ)": 4.73}, "band_edges_from_the_vacuum_eV": {"r²SCAN+rVV10": {"highest_filled": -5.92, "lowest_empty": -2.15}, "HSE06-D3(BJ)": {"highest_filled": -6.51, "lowest_empty": -1.78}}, "dipole_e_Å": 0.03}, {"state": "the arriving gas", "is": "a molecule of H₂O", "lengths_Å": {"O141–H142": 0.96}, "stiff_vibrations_per_cm": [1629, 3778, 3882], "bonded_neighbours_Å": {"O141": "H142 0.96, H143 0.96", "H142": "O141 0.96"}, "bader_charges_e": {"O141": -1.25, "H142": 0.62}, "homo_lumo_gap_eV": {"r²SCAN+rVV10": 7.19, "HSE06-D3(BJ)": 7.95}}, {"state": "the adsorbed complex", "is": "a minimum off the path, the lowest that was found with the gas whole, which may lie at another site", "energy_eV": -1.44, "lengths_Å": {"O141–H142": 1.01, "O141–Hf101": 2.28, "H142–O120": 1.63}, "bonded_neighbours_Å": {"Hf101": "O80 2.05, O113 2.12, O105 2.12, O95 2.13, O111 2.22, O89 2.23, O141 2.28", "O120": "H123 0.96, Hf97 2.09", "O141": "H143 0.97, H142 1.01, Hf101 2.28", "H142": "O141 1.01"}, "bader_charges_e": {"Hf101": 2.67, "O120": -1.32, "O141": -1.32, "H142": 0.68, "sum over the atoms from the gas": 0.02}, "gap_eV": {"r²SCAN+rVV10": 3.67, "HSE06-D3(BJ)": 4.63}, "dipole_e_Å": 0.08, "other_bonds_since_the_reactants": "Hf101–O141 formed"}, {"state": "the path's start", "is": "a minimum", "energy_eV": -0.61, "lengths_Å": {"H142–C128": 1.87, "Al126–O141": 3.28, "O141–H142": 0.99, "Al126–C128": 2.02}, "other_bonds_since_the_reactants": "Hf107–O141 formed"}, {"state": "the saddle", "is": "a saddle", "energy_eV": -0.4, "lengths_Å": {"H142–C128": 1.37, "Al126–O141": 3.06, "O141–H142": 1.26, "Al126–C128": 2.14}, "angles_deg": {"O141–H142–C128": 161, "Al126–C128–H142": 71, "H142–O141–Al126": 34, "C128–Al126–O141": 57}, "imaginary_wavenumber_per_cm": 947, "bonded_neighbours_Å": {"Al126": "O116 1.76, O121 1.82, C135 1.96, C128 2.14", "C128": "H133 1.10, H132 1.10, H142 1.37, C127 1.53, Al126 2.14", "O141": "H143 0.97, H142 1.26, Hf107 2.13", "H142": "O141 1.26, C128 1.37"}, "bader_charges_e": {"Al126": 2.38, "C128": -0.56, "O141": -1.25, "H142": 0.43}, "gap_eV": {"r²SCAN+rVV10": 4.29, "HSE06-D3(BJ)": 5.28}, "dipole_e_Å": 0.24, "other_bonds_since_the_reactants": "Hf107–O141 formed"}, {"state": "the path's end", "is": "a minimum", "energy_eV": -2.63, "lengths_Å": {"H142–C128": 1.1, "Al126–O141": 1.81, "O141–H142": 2.73, "Al126–C128": 3.99}, "bonded_neighbours_Å": {"Al126": "O116 1.74, O141 1.81, O121 1.83, C135 1.95", "C128": "H132 1.09, H133 1.09, H142 1.10, C127 1.52", "O141": "H143 0.96, Al126 1.81, Hf107 2.21", "H142": "C128 1.10"}, "bader_charges_e": {"Al126": 2.41, "C128": 0.1, "O141": -1.44, "H142": -0.07}, "gap_eV": {"r²SCAN+rVV10": 4.44, "HSE06-D3(BJ)": 5.46}, "dipole_e_Å": 0.21, "other_bonds_since_the_reactants": "Hf107–O141 formed"}, {"state": "the surface after the step", "is": "a minimum", "lengths_Å": {"Al126–O141": 1.81}, "stiff_vibrations_per_cm": [1431, 2985, 3026, 3752, 3820], "bonded_neighbours_Å": {"Al126": "O116 1.75, O141 1.81, O121 1.83, C135 1.95", "O141": "H143 0.96, Al126 1.81, Hf107 2.22"}, "bader_charges_e": {"Al126": 2.41, "O141": -1.43}, "gap_eV": {"r²SCAN+rVV10": 4.4, "HSE06-D3(BJ)": 5.42}, "band_edges_from_the_vacuum_eV": {"r²SCAN+rVV10": {"highest_filled": -6.4, "lowest_empty": -2.0}, "HSE06-D3(BJ)": {"highest_filled": -7.07, "lowest_empty": -1.65}}, "dipole_e_Å": 0.14, "other_bonds_since_the_reactants": "Hf107–O141 formed"}, {"state": "the leaving gas", "is": "a molecule of C₂H₆", "lengths_Å": {"H142–C128": 1.09}, "bonded_neighbours_Å": {"C128": "H132 1.09, H142 1.09, H133 1.09, C127 1.52", "H142": "C128 1.09"}, "bader_charges_e": {"C128": 0.1, "H142": -0.06}, "homo_lumo_gap_eV": {"r²SCAN+rVV10": 8.33, "HSE06-D3(BJ)": 8.75}}]}, "structures": {"about": "Positions in Å of the reacting groups and the atoms that hold them, with the vacuum along +z. The slab is periodic in its plane, so two bonded atoms may be printed a cell apart. The minima and saddles are r²SCAN+rVV10's.", "the path's start": "Hf107 -0.61 10.87 15.12; O116 1.11 10.07 16.12; O121 2.55 12.41 16.80; Al126 1.77 10.92 17.56; C127 0.01 10.87 20.07; C128 0.49 11.74 18.89; H129 -0.80 10.18 19.78; H130 0.82 10.24 20.44; H131 -0.37 11.46 20.91; H132 1.25 12.43 19.28; H133 -0.30 12.44 18.58; C135 3.18 9.99 18.58; O141 -1.47 10.55 17.18; H142 -0.84 10.94 17.83; H143 -1.34 9.59 17.16", "the saddle": "Hf107 -0.64 10.86 15.16; O116 1.17 10.05 16.10; O121 2.57 12.39 16.84; Al126 1.83 10.87 17.51; C127 0.02 10.83 20.10; C128 0.46 11.70 18.92; H129 -1.01 10.49 19.96; H130 0.65 9.95 20.21; H131 0.05 11.38 21.05; H132 1.44 12.15 19.15; H133 -0.18 12.58 18.82; C135 3.12 9.91 18.64; O141 -1.21 10.68 17.21; H142 -0.25 11.13 17.89; H143 -1.18 9.73 17.34", "the path's end": "Hf107 -0.61 10.81 15.17; O116 1.19 9.95 16.03; O121 2.36 12.37 16.83; Al126 1.38 10.95 17.44; C127 -1.32 14.07 18.86; C128 -0.05 14.60 18.20; H129 -2.08 13.79 18.11; H130 -1.11 13.19 19.48; H131 -1.77 14.82 19.51; H132 0.73 14.83 18.94; H133 -0.22 15.51 17.63; C135 2.13 10.36 19.14; O141 -0.40 11.26 17.32; H142 0.41 13.86 17.52; H143 -0.91 12.02 17.61"}, "notes_on_the_results": {"doubts": ["The path's start lies 0.84 eV above the adsorbed complex. No path up to it was converged, so a higher saddle may lie there. Or a much easier way may start from that complex.", "In the adsorbed complex, from which the barrier counts, the gas is bonded to Hf101 and not to the reacting site. By the saddle that hold has given way to Hf107–O141, and the value includes that change."]}, "run_times": ["search for the lowest product with the learned potential PET-MAD and D3(BJ), 2 runs (143 to 148 atoms): 558 to 572 s each on 16 vCPUs (AMD EPYC, Intel Xeon).", "first guesses at the step's saddles with the learned potential PET-MAD and D3(BJ), 2 runs (143 to 148 atoms): 565 to 1,006 s each on 16 vCPUs (AMD EPYC, Intel Xeon).", "relaxations with a learned potential, and not DFT, 3 runs (135 to 143 atoms): 48 to 69 s each on one shared H100.", "checks of the proposed structures with the learned potential PET-MAD and D3(BJ), 3 runs (143 to 148 atoms): 53 to 387 s each on 8 vCPUs (AMD EPYC, Intel Xeon).", "r²SCAN+rVV10 relaxation in VASP, with the learned potential PET-MAD choosing the steps (126 atoms): 1,140 s on 16 vCPUs (Intel Xeon).", "r²SCAN+rVV10 single point in VASP, after a rough start in RPBE, 21 runs (126 to 143 atoms): 320 to 1,871 s each on 32 vCPUs (AMD EPYC, Intel Xeon).", "r²SCAN+rVV10 relaxation of a molecule in VASP, with the learned potential PET-MAD choosing the steps, 5 runs (3 to 22 atoms): 92 to 2,821 s each on 8 vCPUs (AMD EPYC, Intel Xeon).", "r²SCAN+rVV10 single point of a molecule in VASP, after a rough start in RPBE, 4 runs (3 to 22 atoms): 86 to 206 s each on 8 vCPUs (AMD EPYC, Intel Xeon).", "r²SCAN+rVV10 relaxation in VASP, with the learned potential PET-MAD choosing the steps, 17 runs (135 to 143 atoms): 564 to 2,848 s each on 32 vCPUs (AMD EPYC, Intel Xeon).", "relaxations with the learned potential PET-MAD and D3(BJ), 2 runs (135 to 140 atoms): 114 to 180 s each on 16 vCPUs (Intel Xeon).", "search for the step's paths with the learned potential PET-MAD and D3(BJ) (143 atoms): 8,075 s on 16 vCPUs (AMD EPYC).", "searches for saddles and their ends with a learned potential, and not DFT, 3 runs (143 atoms): 44 to 275 s each on one shared H100.", "turning groups about their bonds, with no energies: 4 s on 4 vCPUs (AMD EPYC).", "r²SCAN+rVV10 search for saddles and their ends in VASP, with the learned potential PET-MAD choosing the steps (143 atoms): 10,433 s on 32 vCPUs (AMD EPYC).", "rev-vdW-DF2 single point in VASP, after a rough start in RPBE, 6 runs (135 to 143 atoms): 371 to 788 s each on 16 vCPUs (AMD EPYC, Intel Xeon).", "RPBE single point in VASP, after a rough start in RPBE, 6 runs (135 to 143 atoms): 264 to 863 s each on 16 vCPUs (AMD EPYC, Intel Xeon).", "HSE06-D3(BJ) single point in VASP, after a rough start in RPBE, 6 runs (135 to 143 atoms): 1,212 to 2,546 s each on 32 vCPUs (AMD EPYC, Intel Xeon).", "rev-vdW-DF2 single point of a molecule in VASP, after a rough start in RPBE, 2 runs (3 to 8 atoms): 31 to 47 s each on 8 vCPUs (AMD EPYC, Intel Xeon).", "RPBE single point of a molecule in VASP, after a rough start in RPBE, 2 runs (3 to 8 atoms): 17 to 22 s each on 8 vCPUs (AMD EPYC).", "HSE06-D3(BJ) single point of a molecule in VASP, after a rough start in RPBE, 2 runs (3 to 8 atoms): 24 to 25 s each on 8 vCPUs (AMD EPYC, Intel Xeon).", "r²SCAN+rVV10 force constants by finite differences in VASP, 5 runs (135 to 143 atoms): 6,724 to 23,728 s each on 32 vCPUs (AMD EPYC, Intel Xeon).", "r²SCAN+rVV10 force constants by finite differences in VASP, 2 runs (3 to 8 atoms): 363 to 1,172 s each on 8 vCPUs (AMD EPYC)."]}